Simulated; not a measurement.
{"material": "amorphous SiO₂/largely crystalline HfO₂ with an oxide layer of 50% Mg and 50% Y", "family": "dipole layers between amorphous silica and largely crystalline hafnia", "design": {"dopant": "Mg", "codopant": "Y", "share": 50}, "added_cations_1e14_per_cm2": {"Mg": 3.63, "Y": 3.63}, "method": "Learned potentials made this structure. NEP89 quenched the two films, and PET-MAD relaxed them, and then, with every mass set to 25 u, melted the middle of the stack at 5000 K, held it at 3200 K for 4.5 ps, cooled it to 1400 K in 9 ps and then to 100 K, and relaxed it. r²SCAN at 500 eV (PAW, Γ point, dipole correction) then relaxed it for up to 12 steps, towards 0.12 eV/Å. Atoms tagged 0 stayed where the potentials put them, and those tagged 2 moved as one body. The undoped stacks' and crystalline oxides' values were calculated beforehand in the DFT code, with the same PAW files. A threshold shift is the vacuum step of a blank, which is the same stack with a layer of HfO₂, less this stack's.", "check_against_measurements": "This method missed its check: for six elements, differences between mean shifts were 0.32 V off, where 0.25 was allowed and predicting no change gives 0.44. That supports a large change's direction, and not its size. The other quantities are unchecked. Measured with Y alone, in other stacks: −0.14 V for 0.1 nm of its oxide, and −0.22 V for 0.7 nm (Zheng et al., IEEE Transactions on Electron Devices, 2022).", "limits": "There is no silicon channel, gate metal or fixed charge, and the layer was put at the interface by hand. The potentials have no explicit long-range electrostatics. PET-MAD's energies favour large dipoles more than r²SCAN's do, so it probably exaggerates differences between layers. The slab's free faces can set its gap. The melt's height is fixed by an assumed volume for each oxide, which the added thickness mostly repeats.", "note": "This is one small glass. Its step scatters from glass to glass by 0.6 to 1.2 V, depending on the layer, so only the mean of many is a prediction. A state's shares are as the DFT code divides it among the atoms, and another division would give other shares.", "zero_of_the_shifts": "The blank only adds HfO₂ to HfO₂, which should shift nothing, yet its vacuum step lies 0.26 ± 0.05 V from that of the stack with no layer, for an unknown cause. So the zero of these shifts is unsure by about that much, and those from the blank were mostly more negative than the measured ones.", "threshold_shift_of_all_cells_V": {"mean": -0.422, "standard_error": 0.072, "cells": 128, "mean_from_the_stack_with_no_layer": -0.158}, "r2SCAN": {"vacuum_step_hafnia_less_silica_eV": -0.948, "slab_gap_eV": 4.197, "highest_filled_state_shares": {"O": 0.92, "Si": 0.01, "Hf": 0.02, "Mg": 0.01, "Y": 0.04}, "lowest_empty_state_shares": {"O": 0.39, "Si": 0.0, "Hf": 0.61, "Mg": 0.0, "Y": 0.0}, "threshold_shift_V": -0.155, "largest_force_left_eV_per_angstrom": 1.353, "dopants": {"Mg": {"effective_coordination_number": 4.53, "oxygen_bond_angstrom": 2.025, "share_of_its_oxygens_on_Si": 0.5, "share_of_its_oxygens_on_Hf": 0.5}, "Y": {"effective_coordination_number": 4.77, "oxygen_bond_angstrom": 2.24, "share_of_its_oxygens_on_Si": 0.47, "share_of_its_oxygens_on_Hf": 0.53}}, "Si_O_Si_bridges": 43, "oxygens_on_one_Si": 10, "O_O_bonds": 0}, "structure_from_the_learned_potentials": {"cell_angstrom": [10.5, 10.5, 28.0], "elements": "O Si O Si O O Si Si O Si O Si O O O O Si O O O O Si Si O O O Si O O O O O Si O O O O Si O O O O Si O O Si Si Si O O O Si O O Si O O O O O O Si Si O O O O O Si Si Si Si O O O O O Hf O Hf O Hf O O O O Hf O O O Hf O O O Hf Hf O O O O O Hf O O O Hf O O O O O Hf Hf Hf Hf Hf Hf O O Hf O O O O Hf Hf O Hf O O Hf O Hf O O O O Hf Hf Hf O O O O O Mg O O O O Y Y O O O O Mg Y Y O Mg Mg", "tags": "110001111000001110101000011001101010100010010100000011001001111111111100121211121111221212211211111221221222122112122122212212122222111122121211111111111111111111", "positions_angstrom": [[8.882, 8.182, 15.284], [7.54, 3.646, 10.687], [5.775, 4.204, 5.41], [0.482, 7.724, 6.053], [7.397, 4.171, 7.42], [3.12, 3.778, 9.766], [5.164, 10.335, 10.253], [0.494, 0.553, 13.777], [6.819, 3.623, 12.096], [7.151, 4.893, 5.973], [1.87, 5.605, 8.288], [2.647, 4.184, 8.299], [4.549, 8.046, 6.311], [10.038, 4.964, 7.285], [6.949, 2.675, 9.515], [7.42, 5.197, 10.046], [6.4, 6.424, 9.682], [0.224, 9.252, 5.509], [7.575, 7.673, 9.68], [6.677, 8.81, 7.424], [5.396, 0.398, 11.732], [1.114, 0.074, 5.961], [10.056, 5.0, 5.653], [2.691, 8.866, 8.214], [0.391, 0.531, 7.33], [9.754, 8.867, 11.788], [2.369, 3.482, 11.16], [0.072, 7.45, 7.629], [1.223, 1.496, 5.18], [10.403, 6.081, 9.93], [1.128, 2.571, 10.67], [8.544, 4.627, 5.149], [2.995, 9.656, 9.578], [0.797, 4.043, 5.173], [1.764, 4.918, 11.639], [3.434, 2.932, 5.464], [6.643, 10.152, 9.591], [5.918, 7.465, 6.942], [4.088, 4.281, 7.563], [10.306, 6.548, 5.171], [9.77, 0.039, 14.69], [8.363, 1.619, 7.515], [0.286, 5.98, 8.309], [3.298, 2.853, 12.26], [2.669, 10.062, 6.015], [5.689, 7.042, 12.544], [9.507, 0.617, 8.137], [7.537, 9.067, 8.77], [5.611, 6.534, 8.234], [2.092, 7.518, 6.001], [8.942, 9.605, 8.242], [4.738, 3.371, 6.367], [9.104, 3.234, 10.948], [9.768, 1.052, 9.697], [7.131, 2.637, 7.904], [1.788, 3.089, 7.427], [1.352, 9.771, 13.065], [5.706, 2.26, 7.137], [6.842, 6.506, 6.005], [7.312, 6.995, 12.796], [3.913, 0.553, 9.416], [10.171, 1.996, 10.964], [5.564, 10.049, 13.129], [5.449, 6.608, 10.971], [10.084, 6.173, 12.547], [4.286, 8.923, 10.3], [4.431, 0.148, 14.123], [1.619, 9.829, 10.43], [0.876, 9.021, 11.66], [0.745, 6.112, 11.431], [1.808, 2.898, 5.789], [3.081, 8.616, 6.649], [5.341, 2.612, 18.715], [1.928, 9.005, 22.847], [8.877, 2.916, 18.952], [5.428, 9.003, 22.843], [5.185, 7.814, 18.651], [0.349, 6.667, 18.683], [1.54, 7.539, 11.491], [3.679, 2.606, 22.409], [3.976, 5.428, 16.935], [5.362, 3.895, 17.107], [5.364, 3.756, 15.044], [1.617, 1.361, 14.65], [3.681, 4.075, 21.018], [7.18, 4.074, 21.027], [1.681, 2.669, 16.265], [1.937, 6.562, 22.792], [2.186, 7.727, 18.425], [0.178, 4.078, 21.03], [7.178, 2.601, 22.414], [1.405, 8.792, 15.766], [5.48, 0.15, 19.143], [8.928, 6.561, 22.798], [3.657, 6.354, 18.673], [10.484, 1.742, 18.769], [6.897, 5.693, 16.939], [10.238, 8.494, 17.994], [1.912, 5.378, 19.231], [1.932, 3.754, 22.839], [7.182, 1.349, 20.828], [5.629, 9.4, 17.45], [3.686, 6.604, 20.833], [0.171, 1.352, 20.832], [0.209, 0.457, 17.183], [5.431, 5.193, 21.315], [0.176, 9.324, 21.033], [7.181, 6.602, 20.836], [7.253, 0.254, 17.049], [3.677, 9.323, 21.026], [8.926, 3.753, 22.847], [8.872, 4.424, 17.09], [3.67, 1.359, 18.594], [3.68, 7.855, 22.42], [1.626, 9.457, 17.594], [0.178, 7.857, 22.427], [8.928, 5.194, 21.323], [1.942, 0.151, 19.261], [5.43, 1.31, 22.779], [7.178, 7.854, 22.423], [3.677, 1.349, 20.827], [8.91, 0.313, 19.122], [7.18, 9.321, 21.029], [5.43, 6.559, 22.793], [9.058, 9.681, 16.75], [0.177, 2.606, 22.417], [10.326, 3.053, 16.853], [5.429, 10.437, 21.31], [0.18, 6.604, 20.841], [8.926, 9.005, 22.851], [1.927, 10.441, 21.316], [5.426, 3.752, 22.84], [6.964, 6.682, 18.714], [3.619, 10.161, 17.264], [0.079, 5.805, 16.946], [8.877, 5.736, 18.972], [1.926, 1.314, 22.784], [8.927, 10.441, 21.317], [7.251, 1.644, 18.645], [1.931, 5.194, 21.317], [4.98, 8.486, 12.871], [8.924, 1.311, 22.79], [3.8, 2.335, 16.683], [5.456, 5.29, 19.166], [5.146, 5.991, 13.64], [7.096, 7.39, 15.737], [7.258, 3.094, 17.055], [1.907, 2.486, 18.357], [2.342, 6.767, 14.449], [2.394, 3.911, 15.007], [7.004, 4.676, 13.909], [0.222, 6.673, 14.922], [7.035, 10.004, 13.628], [8.782, 5.011, 15.154], [7.497, 8.292, 17.577], [5.294, 8.322, 15.796], [8.741, 7.133, 11.399], [3.295, 8.668, 14.709], [3.899, 2.291, 14.172], [10.293, 1.28, 12.443], [8.737, 9.291, 13.562], [3.643, 5.407, 14.892]]}, "structure_after_r2SCAN": {"cell_angstrom": [10.5, 10.5, 28.0], "elements": "O Si O Si O O Si Si O Si O Si O O O O Si O O O O Si Si O O O Si O O O O O Si O O O O Si O O O O Si O O Si Si Si O O O Si O O Si O O O O O O Si Si O O O O O Si Si Si Si O O O O O Hf O Hf O Hf O O O O Hf O O O Hf O O O Hf Hf O O O O O Hf O O O Hf O O O O O Hf Hf Hf Hf Hf Hf O O Hf O O O O Hf Hf O Hf O O Hf O Hf O O O O Hf Hf Hf O O O O O Mg O O O O Y Y O O O O Mg Y Y O Mg Mg", "tags": "110001111000001110101000011001101010100010010100000011001001111111111100121211121111221212211211111221221222122112122122212212122222111122121211111111111111111111", "positions_angstrom": [[8.394, 7.776, 14.945], [7.323, 3.64, 10.666], [5.775, 4.204, 5.41], [0.482, 7.724, 6.053], [7.397, 4.171, 7.42], [3.081, 3.633, 9.724], [5.192, 10.346, 10.257], [0.153, 0.495, 13.699], [6.402, 3.577, 11.935], [7.151, 4.893, 5.973], [1.87, 5.605, 8.288], [2.647, 4.184, 8.299], [4.549, 8.046, 6.311], [10.038, 4.964, 7.285], [6.855, 2.643, 9.479], [7.394, 5.177, 10.019], [6.383, 6.408, 9.66], [0.224, 9.252, 5.509], [7.586, 7.614, 9.552], [6.677, 8.81, 7.424], [5.412, 0.382, 11.749], [1.114, 0.074, 5.961], [10.056, 5.0, 5.653], [2.691, 8.866, 8.214], [0.391, 0.531, 7.33], [9.754, 8.906, 11.487], [2.228, 3.51, 11.081], [0.072, 7.45, 7.629], [1.223, 1.496, 5.18], [10.426, 6.125, 9.918], [0.803, 2.93, 10.605], [8.544, 4.627, 5.149], [3.034, 9.716, 9.532], [0.797, 4.043, 5.173], [1.966, 5.072, 11.487], [3.434, 2.932, 5.464], [6.681, 10.133, 9.633], [5.918, 7.465, 6.942], [4.088, 4.281, 7.563], [10.306, 6.548, 5.171], [9.434, -0.292, 14.369], [8.363, 1.619, 7.515], [0.286, 5.98, 8.309], [2.944, 2.652, 12.183], [2.669, 10.062, 6.015], [5.849, 7.101, 12.407], [9.507, 0.617, 8.137], [7.537, 9.067, 8.77], [5.611, 6.534, 8.234], [2.092, 7.518, 6.001], [8.942, 9.605, 8.242], [4.738, 3.371, 6.367], [8.829, 3.206, 11.058], [9.727, 1.112, 9.673], [7.131, 2.637, 7.904], [1.788, 3.089, 7.427], [1.242, 9.877, 12.961], [5.706, 2.26, 7.137], [6.842, 6.506, 6.005], [7.393, 7.543, 12.231], [3.998, 0.577, 9.358], [9.991, 2.087, 10.942], [5.405, 9.98, 13.132], [5.389, 6.524, 10.926], [10.154, 6.197, 12.423], [4.286, 8.952, 10.285], [4.139, 0.025, 13.991], [1.659, 9.992, 10.354], [0.845, 9.145, 11.506], [0.884, 6.22, 11.381], [1.808, 2.898, 5.789], [3.081, 8.616, 6.649], [4.758, 2.259, 18.341], [1.33, 8.635, 22.445], [8.229, 2.505, 18.562], [4.83, 8.633, 22.441], [4.643, 7.495, 18.33], [-0.198, 6.224, 18.303], [1.584, 7.688, 11.361], [3.081, 2.235, 22.007], [3.351, 5.175, 16.617], [4.761, 3.655, 16.86], [4.606, 3.622, 14.744], [1.042, 1.411, 14.73], [3.083, 3.705, 20.616], [6.582, 3.704, 20.625], [1.044, 3.12, 16.189], [1.339, 6.192, 22.39], [1.577, 7.407, 18.126], [-0.42, 3.708, 20.628], [6.58, 2.231, 22.012], [1.004, 8.263, 15.38], [4.844, -0.182, 18.769], [8.33, 6.191, 22.396], [3.084, 6.11, 18.334], [9.87, 1.269, 18.334], [6.322, 5.326, 16.57], [9.675, 7.94, 17.471], [1.401, 5.016, 18.86], [1.334, 3.383, 22.437], [6.584, 0.978, 20.426], [5.05, 9.084, 17.099], [3.089, 6.233, 20.431], [-0.427, 0.982, 20.43], [-0.456, -0.1, 16.867], [4.833, 4.822, 20.913], [-0.422, 8.953, 20.631], [6.583, 6.231, 20.434], [6.629, -0.099, 16.711], [3.079, 8.953, 20.624], [8.328, 3.382, 22.445], [8.298, 3.958, 16.805], [3.003, 1.064, 18.208], [3.082, 7.484, 22.018], [1.045, 9.08, 17.165], [-0.42, 7.486, 22.025], [8.33, 4.823, 20.921], [1.336, -0.194, 18.837], [4.832, 0.939, 22.377], [6.58, 7.483, 22.021], [3.079, 0.978, 20.425], [8.268, -0.098, 18.784], [6.582, 8.95, 20.627], [4.832, 6.189, 22.391], [8.434, 9.228, 16.321], [-0.421, 2.235, 22.015], [9.619, 2.458, 16.501], [4.831, 10.067, 20.908], [-0.418, 6.234, 20.439], [8.328, 8.634, 22.449], [1.329, 10.07, 20.914], [4.828, 3.381, 22.438], [6.397, 6.354, 18.314], [3.023, 9.922, 16.84], [-0.132, 5.034, 16.676], [8.324, 5.36, 18.531], [1.329, 0.943, 22.382], [8.329, 10.07, 20.915], [6.624, 1.248, 18.268], [1.333, 4.824, 20.915], [4.916, 8.411, 12.765], [8.326, 0.94, 22.388], [3.069, 2.315, 16.444], [4.875, 4.942, 18.761], [5.742, 6.086, 13.713], [6.499, 6.973, 15.288], [6.617, 2.762, 16.547], [1.228, 2.22, 18.139], [2.213, 6.568, 13.908], [1.641, 4.083, 14.596], [6.603, 3.967, 13.966], [0.16, 6.199, 14.622], [6.82, 9.94, 13.784], [8.399, 4.546, 14.924], [6.904, 7.933, 17.186], [4.687, 7.987, 15.51], [8.895, 7.092, 11.082], [2.896, 8.511, 14.287], [3.182, 1.998, 14.116], [10.141, 1.324, 12.364], [8.392, 8.985, 13.245], [3.326, 5.206, 14.59]]}, "run_times": ["melt and quench of 2 cells with the learned potential PET-MAD, 64 runs (162 atoms): 3,751 to 5,517 s each on 4 vCPUs (AMD EPYC).", "r²SCAN relaxation, 128 runs (162 atoms): 134 to 1,151 s each on 16 vCPUs (AMD EPYC, Intel Xeon).", "HSE06 single point, 4 runs (162 atoms): 426 to 586 s each on 16 vCPUs (AMD EPYC)."]}